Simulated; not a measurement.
{"formula": "Y4Ni3Si", "space_group": "Pmm2", "property": "orbital make-up of the electronic states", "method": {"name": "r²SCAN, with Löwdin's projections of the states", "program": "our DFT code", "known_error": "In our tests on 61 crystals, our DFT code and VASP agreed within 0.05 eV on a centre and 1 point on a share nine times in ten, but another choice of orbitals often changes a share by 10 to 60% of itself, and typically moves a centre by 0.1 eV, or by 0.3 for an early metal's d and 0.7 for a metal's p."}, "notes": ["Our DFT code projects the states on free atoms' orbitals, made orthogonal by Löwdin's method, and our own script averages over energy, so counts and shares are approximate.", "A shell's centre is the mean energy of the middle 80% of its filled states, over all its element's atoms, and its marks are the means around their 10% and 90% points. Its count includes its share of the bonds, so a formally empty shell has one too.", "Energies are from the Fermi level, and states are counted down to −12 eV, or −17 for Y 4d and Si 3p. A shell may have gaps between its marks, so its centre is a mean and needn't be a level. Weight in a distant band can pull a mark far out, and the centre too.", "Densities of states are of both spins, and are converged to about 5%, except beside narrow peaks and in dips. Those at the Fermi level are averaged over about 0.1 eV, so beside a steep edge they take in its tail.", "The rest of the states lies in shells that aren't named, such as most elements' outer s, or in no orbital, as between the atoms. Most metals' empty p shells aren't projected on, so their neighbours' counts and shares take in part of that weight.", "The d shell of Y is wide enough to take in part of the neighbours' states, so its weight in the filled states and at the Fermi level can be too high."], "values": {"filled_shells": {"Y 4d": {"electrons_per_atom": 2.1, "centre_eV": -1.97, "lower_mark_eV": -4.3, "upper_mark_eV": -0.3}, "Ni 3d": {"electrons_per_atom": 8.9, "centre_eV": -1.91, "lower_mark_eV": -2.8, "upper_mark_eV": -1.0}, "Si 3p": {"electrons_per_atom": 3.2, "centre_eV": -2.41, "lower_mark_eV": -4.1, "upper_mark_eV": -0.5}}, "states_at_the_fermi_level_per_eV_per_atom": 0.69, "mean_states_per_eV_per_atom_in_ranges_from_the_fermi_level": {"−1.5 to 0 eV": 1.09, "−0.3 to 0 eV": 0.66, "0 to 0.3 eV": 0.79, "0 to 1.5 eV": 0.92}, "shares_at_the_fermi_level_percent": {"Y 4d": 52, "Ni 3d": 19, "Si 3p": 8, "the rest": 21}, "states_at_the_fermi_level_per_eV_per_atom_of_its_element": {"Y 4d": 0.72, "Ni 3d": 0.35, "Si 3p": 0.45}}, "structure": {"cell": {"a": 3.967, "b": 4.027, "c": 10.397}, "sites": [["Y", "1a", 0, 0, 0], ["Y", "1b", 0, 0.5, 0.2845], ["Y", "1c", 0.5, 0, 0.5005], ["Y", "1d", 0.5, 0.5, 0.7791], ["Ni", "1a", 0, 0, 0.7072], ["Ni", "1b", 0, 0.5, 0.5769], ["Ni", "1c", 0.5, 0, 0.2073], ["Si", "1d", 0.5, 0.5, 0.0752]], "relaxed_in": "r²SCAN", "starting_structure": "a calculated one from the Alexandria database"}, "ground_state": {"method": "r²SCAN", "program": "our DFT code", "energy_above_hull_meV_per_atom": 30, "magnetic_order": "none"}, "notes_on_the_results": {"notes": ["Within 1.5 eV of the Fermi level the density of states, per eV and atom and averaged over about 0.1 eV, is highest (2.13) at the lower end of that range. Within 1.5 eV of the Fermi level it is lowest (0.59) at −0.15 eV."]}, "run_times": {"this_property": ["Our DFT code, r²SCAN single point with density of states (8 atoms, 324 k-points, 1,904-point k-mesh for the density of states): 33 s on 16 vCPUs (AMD EPYC)."]}}